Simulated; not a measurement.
{"formula": "MnAgAu2", "space_group": "P4/mmm", "property": "magnetic ground state among collinear orders", "method": {"name": "r²SCAN", "program": "dft", "known_error": "On metals of V to Ni other than oxides and halides in our tests, it told rightly whether a magnet has a net moment or is an antiferromagnet in 82 of 96, made strong magnets' net moments 14% too large on average, and gave moments to 13 of 22 that have no magnetic order. Its competing phases and elements may have used any of our builds. Put on one zero, their energies agreed within 0.13 meV per atom in nine of ten, but about one magnetic run in fifty ended in another state."}, "notes": ["The moments are spins alone, and a site's is that within a sphere whose radius is about 0.4 of its atom's shortest bond.", "The values with spin–orbit coupling rest on a further run, with no atom moved and the spins started along c. All the others leave it out.", "Moments that are too large can reverse the polarisation's sign, as they do in iron.", "In our tests r²SCAN made most magnetic metals' net moments too large, a few by over half. A weak moment can be several times too large, and even a large one may not be real."], "caution": "Some of these results are doubtful; see the notes after them.", "structure": {"cell": {"a": 3.217, "c": 6.575}, "sites": [["Mn", "1a", 0, 0, 0], ["Ag", "1b", 0, 0, 0.5], ["Au", "2h", 0.5, 0.5, 0.2344]], "relaxed_in": "r²SCAN", "starting_structure": "a calculated one from the Alexandria database"}, "values": {"magnetic_order": "ferromagnetic", "kind_of_order_is_decided_in_this_method": true, "net_moment_μB_per_formula_unit": 4.36, "magnetisation_T": 0.75, "site_moments_μB": {"Mn": 4.19, "Au": 0.06}, "spin_polarisation_at_fermi_level_percent": -13, "with_spin_orbit": {"sizes_of_spin_moments_μB": {"Mn": 4.19}, "net_spin_moment_μB_per_formula_unit": 4.37}, "without_it_on_the_same_k_points": {"sizes_of_spin_moments_μB": {"Mn": 4.2}, "net_spin_moment_μB_per_formula_unit": 4.38}, "list_of_orders": [{"order": "parallel spins", "energy_meV_per_magnetic_atom": 0}, {"order": "spins opposed in none of the Mn–Mn pairs at 3.16 Å, none at 4.47 Å and half at 6.82 Å", "energy_meV_per_magnetic_atom": 13.3}, {"order": "spins opposed in none of the Mn–Mn pairs at 3.16 Å, none at 4.47 Å and all at 6.82 Å", "energy_meV_per_magnetic_atom": 28}, {"order": "spins opposed in half of the Mn–Mn pairs at 3.16 Å, all at 4.47 Å and all at 6.82 Å", "energy_meV_per_magnetic_atom": 40}, {"order": "spins opposed in all of the Mn–Mn pairs at 3.16 Å, none at 4.47 Å and all at 6.82 Å", "energy_meV_per_magnetic_atom": 81}]}, "ground_state": {"method": "r²SCAN", "program": "dft", "energy_above_hull_meV_per_atom": 27}, "notes_on_the_results": {"notes": ["By their coarse meshes of k-points, the list's energies can be several meV off.", "The polarisation is averaged over about 0.1 eV, and is negative since it favours the minority spin.", "This is the lowest state found from 12 collinear starts. The list's distances and energies, per Mn, are from rougher runs with fewer k-points, on the structure to which parallel spins first relaxed. With the full k-points, and relaxed only where that promised a gain, the best other state of short period (spins opposed in none of the pairs at 3.16 Å, none at 4.47 Å and all at 6.82 Å) lies 13.1 meV per Mn higher. An order that turns over less often, as with two layers up and two down, or unevenly, as with one spin in four, lies closer to parallel spins, at +7.4 meV per Mn with the full k-points, but isn't counted as the best other state. The list leaves out further states, from +52 up.", "The best other state, which lay at +28 meV per Mn in the rougher runs, has relaxed into a structure that differs from the ground state's by a strain of up to 3.6%. A start with parallel spins that is relaxed from there reaches no clearly lower form."]}}